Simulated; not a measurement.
{"formula": "SmH2Br", "space_group": "R-3m", "property": "electric field gradients and quadrupole couplings", "method": {"name": "r²SCAN+rVV10", "program": "our DFT code", "known_error": "In our tests on 74 crystals, 83 quadrupole couplings of various elements lay typically 10% from the measured ones, and within 25% four times in five, though small ones can be far off."}, "notes": ["The gradients are for atoms at rest. Vzz is the tensor's principal value of largest size. A coupling is the size of eQVzz/h, for the isotope's tabulated quadrupole moment Q (Stone, IAEA, INDC(NDS)-0833, 2021). A site's number counts its element's sites in the structure's order.", "Our tests had no ²H.", "Any hyperfine field from the 4f moments of Sm is left out.", "The remaining notes are on the crystal's structure and ground state.", "Sm is calculated as trivalent, with its 4f electrons held in the core, so their moment and levels are left out. Its PAW file is pslibrary's, regenerated with an added f projector that was set by agreement with VASP.", "Sm's empty 4f level may really lie below the conduction band, and narrow the gap.", "The gap in r²SCAN+rVV10 is usually too narrow, unless a real 4f level lies inside it."], "values": {"sites": {"Sm": {"Vzz_1e21_V_per_m2": null}, "H1": {"Vzz_1e21_V_per_m2": 0.193, "asymmetry": 0.0, "isotope": "2H", "quadrupole_coupling_size_MHz": 0.013, "highest_NQR_line_MHz": 0.01}, "H2": {"Vzz_1e21_V_per_m2": -0.49, "asymmetry": 0.0, "isotope": "2H", "quadrupole_coupling_size_MHz": 0.034, "highest_NQR_line_MHz": 0.026}, "Br": {"Vzz_1e21_V_per_m2": 2.71, "asymmetry": 0.0, "Vzz_axis": "along c (towards a neighbouring H)", "isotope": "79Br", "quadrupole_coupling_size_MHz": 20.2, "highest_NQR_line_MHz": 10.1}}}, "structure": {"cell": {"a": 3.842, "c": 31.114}, "sites": [["Sm", "6c", 0, 0, 0.1137], ["H", "6c", 0, 0, 0.1871], ["H", "6c", 0, 0, 0.4538], ["Br", "6c", 0, 0, 0.2826]], "relaxed_in": "r²SCAN+rVV10", "starting_structure": "a guess, made by putting other elements into another crystal's structure, and relaxing or resizing it with learned potentials"}, "ground_state": {"method": "r²SCAN+rVV10", "program": "our DFT code", "energy_above_hull_meV_per_atom": 0, "magnetic_order_without_4f_moments": "none"}, "notes_on_the_results": {"notes": ["In 10²¹ V/m², Vzz comes out as +5.8 (asymmetry 0.00) at Sm. That isn't given as a value, since the 4f electrons are frozen as a round shell, which leaves out their own gradient.", "By Löwdin's projections, Br's p orbital along the axis of Vzz holds 1.76 electrons, and the two across it 1.78 each on average. These counts move charge from anions to cations, so they compare only between sites with like neighbours, and to about 0.03 electron. In our tests an imbalance of under 0.2 electron followed the gradient poorly."]}, "run_times": {"this_property": ["Our DFT code, r²SCAN+rVV10 single point with electric field gradients (8 atoms, 432 k-points): 15 s on 4 vCPUs (Intel Xeon).", "Our DFT code, r²SCAN+rVV10 single point (8 atoms, 432 k-points): 17 s on 4 vCPUs (Intel Xeon).", "Together these used 2.1 vCPU-minutes."]}}